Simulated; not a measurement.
{"title": "Selective deposition: binding and first reactions of Ru(chd)(CO)₃ [tricarbonyl(1,3-cyclohexadiene)ruthenium] on amorphous Ta₂O₅ with 4.7 OH per nm²", "notation": "A star marks what is bound to the surface. ·H marks a molecule or ligand that has taken up a hydrogen. chd is 1,3-cyclohexadiene and CO is carbonyl.", "series": [{"series": "Selective deposition: Ru(chd)(CO)₃ [tricarbonyl(1,3-cyclohexadiene)ruthenium] on each surface", "what_changes": "the surface"}, {"series": "Selective deposition: each precursor on amorphous Ta₂O₅ with 4.7 OH per nm²", "what_changes": "the precursor"}], "method": {"slab": "The slab was cut from a glass that the learned potential PET-MAD-S 1.6 quenched from the melt, and that r²SCAN+rVV10 relaxed to zero stress. Its lower part is held, and carries three split water molecules. That potential placed the water, and annealed the slab, and r²SCAN+rVV10 then chose among several forms. For this record DFT relaxed all but the 49 held atoms of the slab's 102 (Ta₂₄H₁₂O₆₆), in a periodic cell of 11.13 by 11.42 Å at 92° (1.27 nm²) that is 35 Å high.", "dft": "Plane-wave PAW DFT, with a cutoff of 540 eV (around which the plane waves fade out), the Γ point alone, Gaussian smearing of 0.01 eV and a dipole correction. Each gas is one molecule in a box, at the same cutoff. Structures were converged on r²SCAN+rVV10's own forces, to 0.03 eV/Å unless a doubt says otherwise, by our optimiser, in which a learned potential only chooses the next point. Each energy is then a single point with a search for lower electronic states, magnetic ones included. The values in HSE06-D3(BJ), optB88-vdW, rev-vdW-DF2 and ωB97M-V are such single points on r²SCAN+rVV10's structures, and not those methods' own minima or saddles.", "search_for_poses": "Poses of the whole molecule were proposed by the learned potential PET-MAD-S 1.6.0 and another learned potential, from 240 starts and by brief heating. DFT relaxed 7 of the lowest. The bound state is the lowest that stayed whole, of those and of the reactions' own starts, and a lower one may exist.", "search_for_reactions": "The sorts of reaction were chosen by rule, from the molecule's groups and the face's sites. Each was searched with the potential PET-MAD (PET-MAD-S 1.6, learned from r²SCAN without spin), with D3(BJ) added, from many docked starts at a few sites of each kind and from the lowest poses, by climbing from half-made bonds and by driving them. A second search with a learned potential proposed further paths. DFT followed the likeliest paths of the likeliest sorts, going by their tops and by how firmly their products are held. A product is its own path's, and a lower one may lie at another site. A saddle has a negative curvature in DFT, and was followed down on both sides. No barrier was searched for between the gas, the bound state and a path's own start. A lower path, or another reaction altogether, may exist.", "warnings": "The optimiser's points go through the program's interface for dynamics, which can warn of a trajectory's energy whenever the search jumps to an unrelated structure. A real change of electronic state at a given structure shows against its single point, and is then listed as a doubt.", "states": "All of these are r²SCAN+rVV10's, unless a key names another method. An atom's number is its place in the cell, and a bonded neighbour is any atom within about 1.3 times the sum of the covalent radii, which at a saddle can be a mere contact. Energies count from the surface before the step, with any arriving gas far away. An imaginary wavenumber is from DFT's curvature along a direction that the optimiser's model gave, so its size is a lower limit. A slab's gap and edges are those of the whole thin slab at its k-points, surface states and underside included, so they aren't the material's own. Where a molecule has no bound empty level, its LUMO is a state of its box. The dipole is the whole cell's, and is positive where its positive end is on top. Lists of vibrations hold the other atoms still, and so can give a smaller imaginary one. Positions are those of the molecule and the atoms that hold it, with the vacuum along +z."}, "known_errors": ["This method's transition states missed our check against measurements: r²SCAN+rVV10 put 18 of 19, mostly of small molecules on silicon and metals, lower against the gas than experiments do, and was off by 0.38 eV on average (76% of their mean size, or 3.7 decades in a rate at 250 °C), and rev-vdW-DF2 by 0.30 eV (59%). A second check judged r²SCAN+rVV10's mean errors by pass marks that we fixed beforehand. Its measurements are mostly of small molecules, and its desorptions mostly of weakly bound ones, near 200 K. The 55 free-energy barriers to desorption from metals were 22% off, mostly too high, which passes, but is no better than guessing one value for all (rev-vdW-DF2 was 30% off, mostly too low, and misses). Without Au and Ag r²SCAN+rVV10's error is 32%, which would miss. The 31 on bare oxides and graphite were 18% off, which passes (rev-vdW-DF2 was 29% off, and misses). The 20 prefactors of desorption were 1.5 decades off, mostly too high, which only just passes, but is no better than guessing one value for all. The 16 free-energy barriers to a first reaction on metals were 26% off, mostly too low, which misses (rev-vdW-DF2 was 26% off, mostly too low, and misses). The 14 free-energy barriers to a layer's decomposition on metals were 51% off, mostly too high, which misses, and is no better than guessing one value for all (rev-vdW-DF2 was 50% off, and misses). The worst was four times too high, in a perfect layer that left its fragments no free site, and 3 more layers gave no value. The 10 chances that a precursor reacts at a collision were 4.2 decades off, too high in 8, which misses, and is no better than guessing one value for all (rev-vdW-DF2 was 4.0 decades off, too high in 8, and misses). About half of those references are our estimates from the dose that saturates a face, whereas the calculation is for its best site. The 12 chances that H₂ or CH₄ reacts at a collision with a metal were 1.6 decades off, too high in 12, which passes (rev-vdW-DF2 was 1.0 decades off, too high in 10, and passes). The 43 full layers' densities were 27% off, which misses. On metals the outcome was right for 42 of 43 molecules that react on heating, and 18 of 27 that leave whole, which misses. Another 5 of its slowest cases hadn't ended. No rate was checked for a precursor of Mo, Ru or Hf, on a native oxide, or for any precursor on a layer.", "In r²SCAN+rVV10, 39 bound states moved by 0.02 eV on average (1% of the binding), and by 0.2 eV at most. The tops of 34 fastest reactions moved by 0.11 eV (11% of the barrier): four were lower by 0.1 to 0.5 eV, and three were higher, the worst by 0.8 and 1.2 eV. Once a slower reaction's top fell by 0.5 eV, which made it the fastest. Both searches share their potentials and their rules for sites, so they can miss the same path.", "Outside the rates, energies are electronic ones, extrapolated to no smearing, with no zero-point, thermal or entropy terms and no spin–orbit coupling. They hold for this slab and coverage, and the slab's size wasn't varied for this case.", "The face is one ideal slab, without steps, defects or impurities other than any that its description names, and it carries one such molecule in each cell.", "These are calculated steps on ideal slabs, and no forecast of whether or where a film grows, even where the methods agree. A rule that we built on such steps called 22 of 50 published cases of selective deposition rightly (44%), where always saying “no selectivity” gets 25.", "The Ta₂O₅ slab isn't in its lowest form. The values here count from the slab as it was prepared, unless they say otherwise."], "doubts": ["This is one patch of 1.3 nm² of one glass, whose sites differ from each other and from other patches'."], "binding": {"value": {"quantity": "adsorption energy, which is negative where it binds. With its sign turned it's the barrier to desorption, if none lies in the way of adsorption", "eV": {"r²SCAN+rVV10": -1.11, "HSE06-D3(BJ)": -1.29, "optB88-vdW": -1.25, "rev-vdW-DF2": -0.94, "ωB97M-V": -1.15}, "agreement": "The slab's 5 methods with dispersion agree on the sign, and span 0.35 eV, or 32% of r²SCAN+rVV10's value."}, "relaxed_poses_above_the_lowest_in_r²SCAN+rVV10_eV": "0.00, 0.03, 0.03, 0.12, 0.14, 0.31, 1.76 (it reacted). These are the relaxations' own energies, before any search for a lower magnetic state.", "held_by": "1 hydrogen bond between its O and the face's H", "shortest_distances_Å": {"its O to the face's H": 1.99}, "states": {"the surface alone": {"bonded_neighbours_Å": {"H96": "O79 0.96", "H99": "O82 0.96"}, "bader_charges_e": {"H96": 0.6, "H99": 0.62}, "gap_eV": {"r²SCAN+rVV10": 3.77, "HSE06-D3(BJ)": 4.87}, "band_edges_from_the_vacuum_eV": {"r²SCAN+rVV10": {"highest_filled": -6.63, "lowest_empty": -2.87}, "HSE06-D3(BJ)": {"highest_filled": -7.41, "lowest_empty": -2.54}}, "dipole_e_Å": 0.37}, "the free molecule": {"bonded_neighbours_Å": {"Ru103": "C118 1.91, C120 1.91, C122 1.91, C107 2.19, C108 2.19, C106 2.22, C109 2.22", "O123": "C122 1.15"}, "bader_charges_e": {"Ru103": 0.85, "O123": -1.19}, "homo_lumo_gap_eV": {"r²SCAN+rVV10": 4.21, "HSE06-D3(BJ)": 5.0}}, "the bound molecule": {"bonded_neighbours_Å": {"H96": "O79 0.97", "H99": "O82 0.97", "Ru103": "C122 1.90, C118 1.91, C120 1.92, C108 2.20, C107 2.21, C109 2.23, C106 2.24", "O123": "C122 1.15"}, "bader_charges_e": {"H96": 0.59, "H99": 0.64, "Ru103": 0.81, "O123": -1.21, "sum over the atoms from the gas": 0.05}, "gap_eV": {"r²SCAN+rVV10": 2.73, "HSE06-D3(BJ)": 3.46}, "dipole_e_Å": 0.09}}, "vibrations": {"method": "r²SCAN+rVV10, harmonic, with imaginary wavenumbers written as negative", "moving_atoms": "C9H9O3Ru", "zero_point_energy_less_the_reactants_eV": 0.03, "wavenumbers_per_cm": [3631, 3172, 3163, 3153, 3117, 3070, 3053, 3028, 2998, 2092, 2035, 1992, 1498, 1484, 1452, 1446, 1420, 1354, 1334, 1273, 1260, 1204, 1157, 1131, 1087, 1045, 1024, 1016, 960, 940, 888, 870, 853, 852, 816, 635, 614, 600, 578, 552, 547, 519, 483, 476, 466, 459, 446, 417, 407, 401, 369, 329, 260, 190, 120, 109, 100, 86, 79, 71, 53, 47, 42, 38, 31, 18]}, "positions_Å": "O79 -3.14 10.82 16.13; O82 -3.02 15.61 17.61; H96 -2.56 10.68 16.90; H99 -3.03 14.99 18.35; Ru103 -0.66 11.10 18.64; C104 2.15 12.35 18.22; C105 2.39 10.83 18.22; C106 1.15 10.07 17.80; C107 0.33 10.57 16.74; C108 0.09 11.97 16.76; C109 0.71 12.67 17.85; H110 2.82 12.84 17.51; H111 2.37 12.78 19.20; H112 3.19 10.57 17.53; H113 2.70 10.49 19.21; H114 1.22 9.00 17.88; H115 -0.15 9.93 16.02; H116 -0.59 12.44 16.05; H117 0.42 13.71 17.98; C118 0.10 11.07 20.40; O119 0.62 11.06 21.42; C120 -1.78 9.55 18.79; O121 -2.45 8.62 18.89; C122 -2.03 12.37 18.99; O123 -2.77 13.22 19.23"}, "reactions": [{"sort": "loss of its CO to the gas", "equation": "Ru(chd)(CO)₃ → Ru(chd)(CO)₂* + CO", "reacting_bonds": {"where_the_path's_search_began": "at an OH bonded to one Ta", "bonds_to_form": ["Ru103–O97"], "bonds_to_break": ["Ru103–C122"]}, "outcome": "One saddle was found on the path.", "doubts": ["Some of these results are doubtful; see the notes after them."], "values": [{"quantity": "barrier, from the bound molecule to the highest saddle", "eV": {"r²SCAN+rVV10": 1.62, "HSE06-D3(BJ)": 1.66, "optB88-vdW": 1.55, "rev-vdW-DF2": 1.61, "ωB97M-V": 1.62}, "agreement": "The slab's 5 methods with dispersion span 0.11 eV, or 7% of r²SCAN+rVV10's value."}, {"quantity": "energy of the highest saddle, from the reactants apart", "eV": {"r²SCAN+rVV10": 0.51, "HSE06-D3(BJ)": 0.37, "optB88-vdW": 0.3, "rev-vdW-DF2": 0.67, "ωB97M-V": 0.47}, "agreement": "The slab's 5 methods with dispersion agree on the sign, and span 0.37 eV, or 73% of r²SCAN+rVV10's value."}, {"quantity": "reaction energy with all the products on the surface, from the reactants apart", "eV": {"r²SCAN+rVV10": 0.19, "HSE06-D3(BJ)": 0.02, "optB88-vdW": 0.05, "rev-vdW-DF2": 0.42, "ωB97M-V": -0.01}, "agreement": "The slab's 5 methods with dispersion lie on both sides of zero, and span 0.43 eV, or 226% of r²SCAN+rVV10's value."}, {"quantity": "reaction energy with the by-product in the gas, from the reactants apart", "eV": {"r²SCAN+rVV10": 0.41, "HSE06-D3(BJ)": 0.2, "optB88-vdW": 0.26, "rev-vdW-DF2": 0.56, "ωB97M-V": 0.15}, "agreement": "The slab's 5 methods with dispersion agree on the sign, and span 0.41 eV, or 100% of r²SCAN+rVV10's value."}, {"quantity": "desorption energy of the by-product, which includes the surface's relaxation afterwards, with no barrier searched for", "eV": {"r²SCAN+rVV10": 0.22, "HSE06-D3(BJ)": 0.17, "optB88-vdW": 0.22, "rev-vdW-DF2": 0.14, "ωB97M-V": 0.16}, "agreement": "The slab's 5 methods with dispersion agree on the sign, and span 0.08 eV, or 36% of r²SCAN+rVV10's value."}], "states": [{"state": "the path's start", "is": "a minimum", "energy_eV": -0.95, "lengths_Å": {"Ru103–O97": 4.03, "Ru103–C122": 1.91}, "bonded_neighbours_Å": {"O97": "H98 0.96, Ta76 1.96", "Ru103": "C120 1.89, C122 1.91, C118 1.92, C108 2.18, C107 2.19, C109 2.23, C106 2.25", "C122": "O123 1.15, Ru103 1.91"}, "bader_charges_e": {"O97": -1.22, "Ru103": 0.86, "C122": 1.0, "sum over the atoms from the gas": 0.02}, "gap_eV": {"r²SCAN+rVV10": 2.49, "HSE06-D3(BJ)": 3.21}, "dipole_e_Å": -0.07}, {"state": "the saddle", "is": "a saddle", "energy_eV": 0.51, "lengths_Å": {"Ru103–O97": 2.58, "Ru103–C122": 2.72}, "angles_deg": {"C122–Ru103–O97": 65}, "imaginary_wavenumber_per_cm": 95, "bonded_neighbours_Å": {"O97": "H98 0.97, Ta76 1.97", "Ru103": "C120 1.86, C118 1.87, C106 2.14, C107 2.19, C108 2.22, C109 2.30", "C122": "O123 1.14"}, "bader_charges_e": {"O97": -1.22, "Ru103": 0.83, "C122": 1.09}, "gap_eV": {"r²SCAN+rVV10": 1.62, "HSE06-D3(BJ)": 2.33}, "dipole_e_Å": -0.15}, {"state": "the path's end", "is": "a minimum", "energy_eV": 0.19, "lengths_Å": {"Ru103–O97": 2.25, "Ru103–C122": 3.57}, "bonded_neighbours_Å": {"O97": "H98 0.97, Ta76 2.01, Ru103 2.25", "Ru103": "C120 1.85, C118 1.87, C106 2.13, C107 2.18, C108 2.22, C109 2.26, O97 2.25", "C122": "O123 1.13"}, "bader_charges_e": {"O97": -1.23, "Ru103": 0.88, "C122": 1.18}, "gap_eV": {"r²SCAN+rVV10": 1.68, "HSE06-D3(BJ)": 2.42}, "dipole_e_Å": -0.18}, {"state": "the surface after the step", "is": "a minimum", "lengths_Å": {"Ru103–O97": 2.24}, "bonded_neighbours_Å": {"O97": "H98 0.96, Ta76 2.02, Ru103 2.24", "Ru103": "C120 1.86, C118 1.88, C106 2.13, C107 2.18, C108 2.21, C109 2.23, O97 2.24"}, "bader_charges_e": {"O97": -1.22, "Ru103": 0.88}, "gap_eV": {"r²SCAN+rVV10": 1.69, "HSE06-D3(BJ)": 2.47}, "band_edges_from_the_vacuum_eV": {"r²SCAN+rVV10": {"highest_filled": -5.33, "lowest_empty": -3.64}, "HSE06-D3(BJ)": {"highest_filled": -5.8, "lowest_empty": -3.33}}, "dipole_e_Å": -0.18}, {"state": "the leaving gas", "is": "a molecule of CO", "bonded_neighbours_Å": {"C122": "O123 1.13"}, "bader_charges_e": {"C122": 1.21}, "homo_lumo_gap_eV": {"r²SCAN+rVV10": 7.82, "HSE06-D3(BJ)": 9.19}}], "vibrations_at_its_top": {"method": "r²SCAN+rVV10, harmonic, with imaginary wavenumbers written as negative", "moving_atoms": "C9H9O3Ru", "zero_point_energy_less_the_reactants_eV": -0.02, "wavenumbers_per_cm": [3524, 3186, 3151, 3140, 3126, 3072, 3053, 2998, 2983, 2090, 2015, 1929, 1502, 1482, 1468, 1441, 1417, 1357, 1337, 1274, 1263, 1205, 1161, 1128, 1090, 1040, 1036, 1016, 1005, 926, 894, 853, 852, 828, 812, 641, 629, 600, 583, 578, 548, 527, 519, 491, 465, 451, 415, 383, 315, 283, 248, 210, 158, 135, 121, 104, 96, 86, 78, 72, 64, 54, 43, 30, 24, -107]}, "positions_Å": {"the surface after the step": "Ta76 1.72 5.85 13.98; O97 2.49 5.06 15.68; H98 3.39 4.72 15.66; Ru103 1.70 4.43 17.68; C104 3.18 2.05 18.93; C105 2.00 2.35 19.86; C106 0.89 3.08 19.12; C107 0.52 2.60 17.80; C108 1.62 2.35 16.95; C109 2.91 2.56 17.53; H110 3.38 0.97 18.89; H111 4.10 2.51 19.31; H112 1.60 1.43 20.29; H113 2.32 2.97 20.70; H114 0.08 3.43 19.74; H115 -0.50 2.53 17.45; H116 1.45 2.18 15.90; H117 3.76 2.53 16.84; C118 2.92 5.29 18.83; O119 3.60 5.66 19.68; C120 0.28 5.61 17.85; O121 -0.68 6.25 18.05"}, "notes_on_the_results": {"doubts": ["Another proposed path, which might be lower, came to nothing in DFT. The path has a hump, at which no saddle was found."]}}, {"sort": "addition of the face's O–H to its chd ligand and its Ru", "equation": "O–H* + Ru(chd)(CO)₃ → O–Ru(CO)₃(chd·H)*", "reacting_bonds": {"where_the_path's_search_began": "at an OH bonded to one Ta, with that group's own hydrogen", "bonds_to_form": ["H98–C106", "Ru103–O97"], "bonds_to_break": ["O97–H98"], "bonds_free_to_break_or_stay": ["Ru103–C106"]}, "outcome": "Two saddles were found on the path.", "doubts": ["Some of these results are doubtful; see the notes after them."], "values": [{"quantity": "barrier, from the bound molecule to the highest saddle", "eV": {"HSE06-D3(BJ)": 1.45, "optB88-vdW": 1.33, "rev-vdW-DF2": 1.38, "ωB97M-V": 1.31}}, {"quantity": "energy of the highest saddle, from the reactants apart", "eV": {"HSE06-D3(BJ)": 0.16, "optB88-vdW": 0.08, "rev-vdW-DF2": 0.44, "ωB97M-V": 0.16}}, {"quantity": "reaction energy with all the products on the surface, from the reactants apart", "eV": {"r²SCAN+rVV10": -0.75, "HSE06-D3(BJ)": -0.73, "optB88-vdW": -0.93, "rev-vdW-DF2": -0.5, "ωB97M-V": -0.75}, "agreement": "The slab's 5 methods with dispersion agree on the sign, and span 0.43 eV, or 57% of r²SCAN+rVV10's value."}], "states": [{"state": "saddle 2", "is": "a saddle", "lengths_Å": {"H98–C106": 1.13, "Ru103–O97": 2.85, "O97–H98": 1.94, "Ru103–C106": 2.58}, "angles_deg": {"O97–H98–C106": 171, "Ru103–C106–H98": 58, "H98–O97–Ru103": 50, "C106–Ru103–O97": 69}, "imaginary_wavenumber_per_cm": 51, "bonded_neighbours_Å": {"O97": "Ta76 1.83", "H98": "C106 1.13", "Ru103": "C122 1.82, C120 1.95, C118 1.96, C107 2.18, C108 2.20, C109 2.25", "C106": "H114 1.09, H98 1.13, C107 1.50, C105 1.53"}, "bader_charges_e": {"O97": -1.13, "H98": 0.07, "Ru103": 0.97, "C106": -0.06, "sum over the atoms from the gas": 0.75}, "gap_eV": {"r²SCAN+rVV10": 2.69, "HSE06-D3(BJ)": 3.88}, "dipole_e_Å": 0.95}, {"state": "the path's end", "is": "a minimum", "energy_eV": -0.75, "lengths_Å": {"H98–C106": 1.09, "Ru103–O97": 2.09, "O97–H98": 2.25, "Ru103–C106": 3.15}, "bonded_neighbours_Å": {"O97": "Ta76 1.85, Ru103 2.09", "H98": "C106 1.09", "Ru103": "C122 1.86, C120 1.92, C118 1.95, C108 2.23, C107 2.31, C109 2.32, O97 2.09", "C106": "H98 1.09, H114 1.10, C107 1.51, C105 1.53"}, "bader_charges_e": {"O97": -1.1, "H98": 0.06, "Ru103": 1.06, "C106": 0.04, "sum over the atoms from the gas": 0.64}, "gap_eV": {"r²SCAN+rVV10": 3.4, "HSE06-D3(BJ)": 4.26}, "dipole_e_Å": 0.54, "other_bonds_since_the_reactants": "Ta62–O84 formed"}], "notes_on_the_results": {"doubts": ["By the path's end, Ta62–O84 formed too. The energies include that."]}}], "rates": {"about": "Rates are by transition-state theory, from each named method's energies on r²SCAN+rVV10's structures, with a value for each temperature. The spread is the range of the methods' logarithms. rev-vdW-DF2 and optB88-vdW are close kin, so their agreement shows little. Gases are ideal, with their translation, rigid rotation, symmetry number and spin. Calculated vibrations are r²SCAN+rVV10's harmonic ones, of the whole molecule and of the surface's light atoms that it engages. A small imaginary one counts as real, and any under 50 cm⁻¹ is raised to that. Estimated vibrations come from a rule of ours, which turns a gas's rigid motions into soft vibrations and is fitted to calculated ones, so their prefactors are only typical ones. On 919 calculated states, most of them outside that fit, it misses the free energy's thermal part by 12% on average (about 13-fold in a rate at 280 °C), and by far more with bulky ligands, so it's shifted to match a like calculated state where there is one. Every site is taken to cover 0.2 nm², to match the calculated one, to ignore its neighbours and to trap each molecule that strikes it while it's empty. Desorption follows from that by detailed balance. “At once” marks a constant over kT/h, about 10¹³ s⁻¹, where this theory fails and no spread is given. A reaction's rate is how fast an unreacted site is converted for good, if that were its only reaction. A product can fall back until its by-product leaves, or until a further step uses it up, which is assumed to take a second. Only the time that a site spends unreacted is counted, so a rate can exceed that step's. The rate includes the wait for a molecule, so it can't exceed the collisions, and methods that all reach that limit may still differ on the barrier. Tunnelling, other conformers and a weakly bound molecule's free gliding are left out, so the spread isn't the whole error. These are single steps on an ideal face, and not rates of growth.", "celsius": [150, 250, 350, 450], "gas_pressure_Pa": 10, "log10_collisions_with_a_site_per_second": [4.2, 4.2, 4.1, 4.1], "the_whole_molecule": {"vibrations": "calculated", "entropy_of_adsorption_J_per_mol_K_at_250_C_and_1_bar": -198, "desorption": {"log10_prefactor_per_second_at_250_C": 18.3, "arrhenius_activation_energy_eV_at_250_C": {"r²SCAN+rVV10": 1.0, "rev-vdW-DF2": 0.83, "optB88-vdW": 1.14, "HSE06-D3(BJ)": 1.18, "ωB97M-V": 1.04}, "log10_rate_constant_per_second": {"r²SCAN+rVV10": [6.4, 8.7, 10.2, 11.3], "rev-vdW-DF2": [8.4, 10.3, 11.6, 12.4], "optB88-vdW": [4.7, 7.3, 9.1, 10.3], "HSE06-D3(BJ)": [4.2, 6.9, 8.7, 10.0], "ωB97M-V": [5.9, 8.3, 9.9, 11.0], "spread": [4.2, 3.4, 2.9, 2.4]}}, "log10_share_of_sites_taken_if_it_did_not_react": {"r²SCAN+rVV10": [-2.2, -4.5, -6.1, -7.2], "rev-vdW-DF2": [-4.2, -6.1, -7.4, -8.4], "optB88-vdW": [-0.6, -3.2, -4.9, -6.2], "HSE06-D3(BJ)": [-0.3, -2.8, -4.6, -5.9], "ωB97M-V": [-1.7, -4.1, -5.8, -6.9], "spread": [3.9, 3.3, 2.8, 2.5]}}, "reactions": [{"equation": "Ru(chd)(CO)₃ → Ru(chd)(CO)₂* + CO", "vibrations": "calculated", "over_its_transition_state_from_the_bound_molecule": {"log10_prefactor_per_second_at_250_C": 13.0, "arrhenius_activation_energy_eV_at_250_C": {"r²SCAN+rVV10": 1.59, "rev-vdW-DF2": 1.59, "optB88-vdW": 1.53, "HSE06-D3(BJ)": 1.64, "ωB97M-V": 1.6}, "log10_rate_constant_per_second": {"r²SCAN+rVV10": [-2.3, 0.1, 1.9], "rev-vdW-DF2": [-2.2, 0.2, 2.0], "optB88-vdW": [-1.7, 2.4], "HSE06-D3(BJ)": [-6.5, -2.8, -0.2, 1.6], "ωB97M-V": [-2.3, 0.1, 1.9]}}, "log10_reverse_rate_constant_per_second": {"r²SCAN+rVV10": [9.0, 9.7, 10.2, 10.5], "rev-vdW-DF2": [9.8, 10.4, 10.8, 11.1], "optB88-vdW": [9.8, 10.4, 10.7, 11.0], "HSE06-D3(BJ)": [8.6, 9.4, 9.9, 10.3], "ωB97M-V": [7.1, 8.2, 8.9, 9.5], "spread": [2.7, 2.2, 1.9, 1.6]}, "desorption_of_its_by_product": "at once", "log10_chance_that_a_colliding_molecule_reacts_before_it_leaves": {"r²SCAN+rVV10": [-12.3, -11.0, -10.1, -9.4], "rev-vdW-DF2": [-14.2, -12.5, -11.3, -10.5], "optB88-vdW": [-9.8, -9.0, -8.4, -7.9], "HSE06-D3(BJ)": [-10.7, -9.7, -9.0, -8.4], "ωB97M-V": [-11.9, -10.6, -9.8, -9.1], "spread": [4.4, 3.5, 2.9, 2.6]}, "log10_rate_per_site_per_second_if_it_were_the_only_reaction": {"r²SCAN+rVV10": [-8.1, -5.3], "rev-vdW-DF2": [-10.0, -8.4, -7.2, -6.4], "optB88-vdW": [-5.8, -4.8, -4.2, -3.8], "HSE06-D3(BJ)": [-4.8, -4.3], "ωB97M-V": [-7.7, -6.5, -5.6, -5.0]}}, {"equation": "O–H* + Ru(chd)(CO)₃ → O–Ru(CO)₃(chd·H)*", "note": "By r²SCAN+rVV10 at 150 °C its product mostly falls back, so its rate rests on the assumed further step, and would be higher if that is quicker.", "vibrations": "calculated and estimated", "over_its_transition_state_from_the_bound_molecule": {"log10_prefactor_per_second_at_250_C": 11.6, "arrhenius_activation_energy_eV_at_250_C": {"rev-vdW-DF2": 1.38, "optB88-vdW": 1.33, "HSE06-D3(BJ)": 1.45, "ωB97M-V": 1.31}, "log10_rate_constant_per_second": {"rev-vdW-DF2": [-4.9, -1.8, 0.4, 1.9], "optB88-vdW": [-4.3, -1.3, 0.8, 2.2], "HSE06-D3(BJ)": [-5.7, -2.4, -0.2, 1.4], "ωB97M-V": [-4.0, -1.0, 1.0, 2.4]}}, "log10_reverse_rate_constant_per_second": {"rev-vdW-DF2": [1.4, 3.6, 6.2], "optB88-vdW": [0.5, 2.9, 5.8], "HSE06-D3(BJ)": [2.0, 4.1, 5.6, 6.6], "ωB97M-V": [1.7, 3.8, 5.3, 6.4]}, "log10_rate_of_first_reaching_its_product_per_site_per_second": {"rev-vdW-DF2": [-9.1, -7.9, -7.1, -6.5], "optB88-vdW": [-5.0, -4.5, -4.2, -4.0], "HSE06-D3(BJ)": [-5.2, -4.8, -4.5], "ωB97M-V": [-5.8, -5.2, -4.8, -4.5]}, "log10_rate_per_site_per_second_if_it_were_the_only_reaction": {"r²SCAN+rVV10": [-7.6, -9.1, -10.2, -11.0], "rev-vdW-DF2": [-10.5, -11.5, -12.2, -12.7], "optB88-vdW": [-5.6, -7.4, -8.7, -9.7], "HSE06-D3(BJ)": [-8.0, -9.3, -10.3, -11.1], "ωB97M-V": [-7.4, -9.0, -10.1, -10.9], "spread": [4.9, 4.1, 3.5, 3.0]}}]}, "run_times": ["placing of the adsorbate's starts, by geometry alone: 4 s on 4 vCPUs (Intel Xeon).", "relaxations with a learned potential, and not DFT, 2 runs (123 atoms): 2 to 54 s each on one shared H100.", "anneals by molecular dynamics, and relaxations with a learned potential, and not DFT, 3 runs (121 to 123 atoms): 14 to 81 s each on one shared H100.", "search for poses with the learned potential PET-MAD-S 1.6.0 and D3 (123 atoms): 1,287 s on 16 vCPUs (AMD EPYC).", "r²SCAN+rVV10 relaxation, with the learned potential PET-MAD choosing the steps, 12 runs (102 to 123 atoms): 50 to 406 s each on 16 vCPUs (AMD EPYC, Intel Xeon).", "r²SCAN+rVV10 single point, with a search for lower electronic states, 14 runs (102 to 123 atoms): 98 to 753 s each on 16 vCPUs (AMD EPYC, Intel Xeon).", "r²SCAN+rVV10 relaxation of a molecule in the DFT code, with the learned potential PET-MAD choosing the steps, 2 runs (2 to 21 atoms): 17 to 39 s each on 8 vCPUs (AMD EPYC).", "r²SCAN+rVV10 single point of a molecule in the DFT code, with a search for lower electronic states, 2 runs (2 to 21 atoms): 17 to 40 s each on 8 vCPUs (AMD EPYC).", "search for the step's paths with the learned potential PET-MAD and D3(BJ), 2 runs (123 atoms): 2,746 to 4,251 s each on 32 vCPUs (AMD EPYC).", "first guesses at the step's saddles with the learned potential PET-MAD and D3(BJ), 2 runs (123 atoms): 337 to 442 s each on 16 vCPUs (AMD EPYC, Intel Xeon).", "searches for saddles and their ends with a learned potential, and not DFT, 6 runs (123 atoms): 15 to 365 s each on one shared H100.", "turning groups about their bonds, with no energies, 2 runs: 2 s each on 4 vCPUs (AMD EPYC).", "checks of the proposed structures with the learned potential PET-MAD and D3(BJ), 2 runs (123 atoms): 166 to 189 s each on 8 vCPUs (Intel Xeon).", "r²SCAN+rVV10 search for saddles and their ends in the DFT code, with the learned potential PET-MAD choosing the steps, 2 runs (123 atoms): 4,398 to 5,859 s each on 32 vCPUs (AMD EPYC).", "rev-vdW-DF2 single point of a molecule in the DFT code, with a search for lower electronic states, 2 runs (2 to 21 atoms): 26 to 34 s each on 8 vCPUs (AMD EPYC, Intel Xeon).", "optB88-vdW single point of a molecule in the DFT code, with a search for lower electronic states, 2 runs (2 to 21 atoms): 27 to 30 s each on 8 vCPUs (AMD EPYC, Intel Xeon).", "HSE06-D3(BJ) single point of a molecule in the DFT code, with a search for lower electronic states (21 atoms): 9 s on one H200.", "ωB97M-V single point of a molecule in the DFT code, with a search for lower electronic states (21 atoms): 17 s on one H200.", "rev-vdW-DF2 single point, with a search for lower electronic states, 2 runs (102 to 123 atoms): 52 to 143 s each on 16 vCPUs (AMD EPYC, Intel Xeon).", "optB88-vdW single point, with a search for lower electronic states, 2 runs (102 to 123 atoms): 84 to 212 s each on 16 vCPUs (Intel Xeon).", "HSE06-D3(BJ) single point, with a search for lower electronic states (102 atoms): 20 s on one H200.", "ωB97M-V single point, with a search for lower electronic states (102 atoms): 54 s on one H200.", "rev-vdW-DF2 single points on 4 structures in the DFT code, with a search for lower electronic states, 2 runs (123 atoms): 246 to 603 s each on 16 vCPUs (AMD EPYC, Intel Xeon).", "optB88-vdW single points on 4 structures in the DFT code, with a search for lower electronic states, 2 runs (123 atoms): 251 to 817 s each on 16 vCPUs (AMD EPYC, Intel Xeon).", "HSE06-D3(BJ) single points on 4 structures in the DFT code, with a search for lower electronic states, 2 runs (123 atoms): 2,033 to 3,141 s each on 16 vCPUs (AMD EPYC, Intel Xeon).", "ωB97M-V single points on 4 structures in the DFT code, with a search for lower electronic states, 2 runs (123 atoms): 13,121 to 17,024 s each on 16 vCPUs (Intel Xeon).", "HSE06-D3(BJ) single point of a molecule in the DFT code, with a search for lower electronic states (2 atoms): 27 s on 8 vCPUs (Intel Xeon).", "ωB97M-V single point of a molecule in the DFT code, with a search for lower electronic states (2 atoms): 59 s on 8 vCPUs (Intel Xeon).", "r²SCAN+rVV10 force constants by finite differences in the DFT code, 18 runs (102 to 123 atoms): 138 to 2,507 s each on 16 vCPUs (AMD EPYC, Intel Xeon).", "r²SCAN+rVV10 force constants by finite differences in the DFT code, 2 runs (2 to 21 atoms): 101 to 882 s each on 8 vCPUs (AMD EPYC, Intel Xeon).", "HSE06-D3(BJ) single point, with a search for lower electronic states (123 atoms): 749 s on 16 vCPUs (Intel Xeon).", "ωB97M-V single point, with a search for lower electronic states (123 atoms): 1,927 s on 16 vCPUs (AMD EPYC)."]}